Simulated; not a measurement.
{"formula": "Sc3RuRh2", "space_group": "P4/mmm", "property": "Mössbauer parameters", "of": {"nucleus": "99Ru"}, "method": {"name": "r²SCAN", "program": "dft", "known_error": "In our tests its isomer shifts missed 11 measured ones by 0.06 mm/s on average, of a range of 1.9."}, "notes": ["The parameters are for atoms at rest. Velocities are for the γ ray of 89.4 keV. The coupling is eQVzz, for the excited level's tabulated quadrupole moment Q of +231 mb (Stone, IAEA, INDC(NDS)-0833, 2021).", "The isomer shift is against Ru metal, from the density at the nucleus by a straight line that is fitted to the measured shifts of 11 sites. Four of those are complex ions, which we calculated in salts of our own choice. We haven't compared this nucleus's calculated couplings with measured ones."], "structure": {"cell": {"a": 3.205, "c": 9.596}, "sites": [["Sc", "1a", 0, 0, 0], ["Sc", "2g", 0, 0, 0.3376], ["Ru", "1d", 0.5, 0.5, 0.5], ["Rh", "2h", 0.5, 0.5, 0.165]], "relaxed_in": "r²SCAN", "starting_structure": "a calculated one from the Alexandria database"}, "values": {"sites": {"Ru": {"isomer_shift_mm_per_s": -0.11, "quadrupole_coupling_mm_per_s": 0.21, "Vzz_1e21_V_per_m2": 2.7, "asymmetry": 0, "Vzz_axis": "along c"}}}, "ground_state": {"method": "r²SCAN", "program": "dft", "energy_above_hull_meV_per_atom": 1, "magnetic_order": "none"}, "notes_on_the_results": {"notes": ["By Löwdin's projections, Ru's d orbitals hold 7.62 electrons, and dxy + dx²−y² − (dxz + dyz)/2 − dz² is −0.01, with z along the axis of Vzz. These counts move charge from anions to cations, so they compare only between sites with like neighbours, and to about 0.03 electron. A positive imbalance makes Vzz more positive, but uneven p orbitals, which aren't counted, often outweigh it."]}, "run_times": {"this_property": ["r²SCAN single point with electric field gradients (6 atoms, 3,888 k-points): 15 s on 16 vCPUs (AMD EPYC).", "r²SCAN single point with electric field gradients (6 atoms, 1,960 k-points): 18 s on 4 vCPUs (AMD EPYC).", "r²SCAN single point (6 atoms, 864 k-points): 12 s on 4 vCPUs (AMD EPYC).", "Together these used 6.0 vCPU-minutes."]}}